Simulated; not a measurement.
{"formula": "Fe3Pd", "space_group": "P4/mmm", "property": "magnetocrystalline anisotropy and orbital moments", "method": {"name": "r²SCAN with spin–orbit coupling, in the projected form, by second variation, summed by tetrahedra", "program": "dft", "known_error": "On 20 ferromagnetic metals in our tests, given their measured structures and orders, it had the measured easy direction for 16 and the anisotropy constant within a factor of two for 10, but another order can reverse its sign. r²SCAN has no unique form for spins that can tilt. On 60 random magnets with small cells, in the DFT code but with smearing, older PAW data and coarser k-meshes, the spin–orbit part in its multicollinear form, which we trust less, differed from the projected form's by a median of 21%, and had the other sign for 6. In the projected form, second variation came within 10% of self-consistent runs for 56 of the 58 of those that had both."}, "notes": ["These values belong to the calculated collinear order, which may well not be the real one, and another order would have others.", "The anisotropy field is 2K/M, the magnetic hardness is √(K/μ₀M²), and the bound on the energy product is for a coercivity as large as that field.", "The anisotropy is for 0 K, and includes the dipolar energy. We haven't tested the orbital moments against measurements.", "An element's sites are numbered as they come in the structure.", "The remaining notes are on the crystal's structure and ground state.", "r²SCAN puts the magnetic metals Cr, Fe and Co too low in energy beside many of their compounds, so one that has been made can seem unstable, most of all where that element is among its competing phases.", "r²SCAN can give a metal moments that are too large, or that the real one lacks, and can choose the wrong order."], "caution": "The crystal's structure or ground state is in some doubt; see the notes after the results.", "values": {"anisotropy_constant_MJ_per_m3": 0.31, "anisotropy_energy_meV_per_magnetic_atom": 0.033, "easy_axis": "c", "direction_is_clear_of_the_k_point_error": true, "anisotropy_field_T": 0.37, "magnetic_hardness_parameter": 0.3, "bound_on_the_energy_product_kJ_per_m3": 504, "spin_magnetisation_T": 2.07, "orbital_moments_μB": {"spins along c": {"Fe1": 0.053, "Fe2": 0.059, "Pd": 0.04}, "spins along [1 −1 0]": {"Fe1": 0.047, "Fe2": 0.055, "Pd": 0.043}}}, "structure": {"cell": {"a": 2.921, "c": 6.006}, "sites": [["Fe", "1a", 0, 0, 0], ["Fe", "2h", 0.5, 0.5, 0.2288], ["Pd", "1b", 0, 0, 0.5]], "relaxed_in": "r²SCAN", "starting_structure": "a calculated one from the Alexandria database"}, "ground_state": {"method": "r²SCAN", "program": "dft", "energy_above_hull_meV_per_atom": 22, "magnetic_order": "ferromagnetic"}, "notes_on_the_results": {"notes": ["Spin–orbit coupling is added to the collinear state by second variation. In r²SCAN the spin moments within atomic spheres are Fe1 2.70, Fe2 3.16, Pd 0.41 μB. The magnetic atoms are taken to be those of Fe1 and Fe2.", "The easiest direction is c. Spins along [1 −1 0] cost 0.0328 meV per magnetic atom more, and along [110], the hardest, 0.0330. The barrier between the first two is K = 0.308 MJ/m³, to within about 0.039 from the k-points and how they are summed.", "In meV per magnetic atom, the energy along [1 −1 0] less that along c is made of +0.050 from spin–orbit coupling in second variation with smearing, +0.007 from removing the smearing and −0.024 from the dipolar fields between the atoms (without a sample's shape). Half the change in each element's spin–orbit energy is Fe +0.084, Pd −0.033. That splits what two elements cause together equally between them, and would add up to the first part if second order were exact.", "Orbital moments are means over a site's atoms, projected on orthogonalised (Löwdin) atomic orbitals, in second variation, and positive where parallel to the atom's spin.", "The dipolar part is summed over the spin density of the run without spin–orbit coupling. It leaves out each atom's field on itself, taking an atom to be all the points that lie nearest to it. With touching spheres as the atoms, it would be −0.023 meV per magnetic atom, in place of −0.024.", "In its projected form, r²SCAN sees the spin density only along the direction that is being tested, so a tilt of the spins away from that direction has no exchange field.", "The finest k-mesh has 6,480 points. The directions' energies are summed on it by tetrahedra, which have no smearing but converge more slowly with the k-mesh. The density, the spin and orbital moments and the elements' shares have a Gaussian smearing of 0.1 eV. The PAW data and the cutoff, of 561 eV, are the defaults of the DFT code.", "The remaining notes are on the crystal's structure and ground state.", "The crystal's relaxation moved far from the starting structure.", "The crystal's relaxation began in space group Cmmm with 4 atoms in the primitive cell, and ended within 0.03 Å of the higher symmetry of space group P4/mmm.", "The crystal lies 22 meV per atom above another structure of this formula, one from our own calculations in space group P4/nmm."]}, "run_times": {"this_property": ["r²SCAN single point (4 atoms, 810 k-points, spin-polarised): 32 s on 4 vCPUs (Intel Xeon).", "NumPy and SciPy, dipolar sum over the spin density: 2 s on 4 vCPUs (Intel Xeon).", "r²SCAN single point with force-theorem magnetic anisotropy, continued from the converged state (4 atoms, 810 k-points, 6,480-point k-mesh for the non-self-consistent bands, spin-polarised): 3.8 min on 4 vCPUs (Intel Xeon).", "Together these used 17 vCPU-minutes."]}}